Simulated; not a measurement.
{"formula": "Ag2Al2SeS3", "space_group": "C2", "property": "orbital make-up of the electronic states", "method": {"name": "r²SCAN, with Löwdin's projections of the states", "program": "our DFT code", "known_error": "In our tests on 61 crystals, our DFT code and VASP agreed within 0.05 eV on a centre and 1 point on a share nine times in ten, but another choice of orbitals often changes a share by 10 to 60% of itself, and typically moves a centre by 0.1 eV, or by 0.3 for an early metal's d and 0.7 for a metal's p."}, "notes": ["Our DFT code projects the states on free atoms' orbitals, made orthogonal by Löwdin's method, and our own script averages over energy, so counts and shares are approximate.", "A shell's centre is the mean energy of the middle 80% of its filled states, over all its element's atoms, and its marks are the means around their 10% and 90% points. Its count includes its share of the bonds, so a formally empty shell has one too.", "Energies are from the valence-band top, and states are counted down to −12 eV, or −17 for Al 3p, Se 4p and S 3p. A shell may have gaps between its marks, so its centre is a mean and needn't be a level. Weight in a distant band can pull a mark far out, and the centre too.", "The shares of the highest filled and the lowest empty state are means over any states that are degenerate with them. Those within 0.3 eV can differ, since a flatter band nearby can outweigh that state.", "These states are calculated without spin–orbit coupling, which would split Se 4p.", "The remaining notes are on the crystal's structure and ground state.", "r²SCAN puts Cu's and Ag's filled d levels too high, so such a compound's gap is typically 0.6 to 1.1 eV too narrow, and can close."], "caution": "Some of these results are doubtful; see the notes after them.", "values": {"filled_shells": {"Ag 4d": {"electrons_per_atom": 9.9, "centre_eV": -2.7, "lower_mark_eV": -4.0, "upper_mark_eV": -0.9}, "Al 3p": {"electrons_per_atom": 1.6, "centre_eV": null, "lower_mark_eV": null, "upper_mark_eV": -1.7}, "Se 4p": {"electrons_per_atom": 4.8, "centre_eV": -2.44, "lower_mark_eV": -4.8, "upper_mark_eV": -0.3}, "S 3p": {"electrons_per_atom": 4.9, "centre_eV": -3.04, "lower_mark_eV": -5.3, "upper_mark_eV": -0.6}}, "shares_within_0.3_eV_of_the_valence_band_top_percent": {"S 3p": 39, "Ag 4d": 30, "Se 4p": 26, "Al 3p": 2, "the rest": 3}, "shares_within_0.3_eV_of_the_conduction_band_bottom_percent": {"S 3p": 3, "Al 3p": 2, "Se 4p": 1, "Ag 4d": 1, "the rest": 93}, "shares_of_the_highest_filled_state_percent": {"S 3p": 46, "Ag 4d": 29, "Se 4p": 22, "Al 3p": 1, "the rest": 2}, "shares_of_the_lowest_empty_state_percent": {"Al 3p": 1, "Ag 4d": 1, "the rest": 99}}, "structure": {"cell": {"a": 11.923, "b": 5.751, "c": 5.847, "beta": 118.53}, "sites": [["Ag", "4c", 0.1339, 0, 0.871], ["Al", "4c", 0.127, 0.5177, 0.3822], ["Se", "2a", 0, 0.2957, 0], ["S", "2b", 0, 0.7198, 0.5], ["S", "4c", 0.2508, 0.267, 0.7026]], "relaxed_in": "r²SCAN", "starting_structure": "a calculated one from the Open Quantum Materials Database"}, "ground_state": {"method": "r²SCAN", "program": "our DFT code", "energy_above_hull_meV_per_atom": 3, "magnetic_order": "none"}, "notes_on_the_results": {"notes": ["Part of Al 3p lies far down, among the s bands, which pull its lower mark down to −13.0 eV, and can pull its centre too, which comes out at −6.46 eV, so neither is given as a value.", "The rest of the states lies in shells that aren't named, such as most elements' outer s, or in no orbital, as between the atoms. At the conduction-band bottom it is so large that the named shells are a poor description. Most metals' empty p shells aren't projected on, so their neighbours' counts and shares take in part of that weight."]}, "run_times": {"this_property": ["Our DFT code, r²SCAN single point with density of states (8 atoms, 5×5×5 k-mesh, 11×11×11 k-mesh for the density of states): 21 s on 16 vCPUs (AMD EPYC)."]}}